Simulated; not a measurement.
{"formula": "C13H8F2O", "space_group": "C2/c", "property": "electric field gradients and quadrupole couplings", "method": {"name": "r²SCAN+rVV10", "program": "dft", "known_error": "In our tests on 74 crystals, 83 quadrupole couplings of various elements lay typically 10% from the measured ones, and within 25% four times in five, though small ones can be far off."}, "notes": ["The gradients are for atoms at rest. Vzz is the tensor's principal value of largest size. A coupling is the size of eQVzz/h, for the isotope's tabulated quadrupole moment Q (Stone, IAEA, INDC(NDS)-0833, 2021). A site's number counts its element's sites in the structure's order.", "Our tests had no ²H. Where water or a CH₃, NH₃ or NH₄ group turns, a measured coupling is an average, and can be far smaller.", "The remaining notes are on the crystal's structure and ground state.", "In a crystal of molecules, the gap in r²SCAN+rVV10 was typically 35 to 45% narrower than by G₀W₀ in our tests."], "structure": {"cell": {"a": 23.092, "b": 6.032, "c": 6.95, "beta": 100.27}, "sites": [["C", "4e", 0, 0.0324, 0.25], ["C", "8f", 0.0569, 0.1523, 0.2668], ["C", "8f", 0.0618, 0.3655, 0.1926], ["C", "8f", 0.1083, 0.0372, 0.3473], ["C", "8f", 0.1165, 0.4617, 0.1959], ["C", "8f", 0.1633, 0.1313, 0.354], ["C", "8f", 0.166, 0.342, 0.2763], ["H", "8f", 0.0231, 0.4583, 0.1294], ["H", "8f", 0.1041, 0.128, 0.9044], ["H", "8f", 0.1208, 0.374, 0.6373], ["H", "8f", 0.2033, 0.0455, 0.4174], ["O", "4e", 0, 0.8286, 0.25], ["F", "8f", 0.2193, 0.4354, 0.2804]], "relaxed_in": "r²SCAN+rVV10", "starting_structure": "a measured one from the Crystallography Open Database"}, "values": {"sites": {"C1": {"Vzz_1e21_V_per_m2": 4.59, "asymmetry": 0.13}, "C2": {"Vzz_1e21_V_per_m2": 2.09, "asymmetry": 0.42}, "C3": {"Vzz_1e21_V_per_m2": 3.47, "asymmetry": 0.1}, "C4": {"Vzz_1e21_V_per_m2": 3.5, "asymmetry": 0.1}, "C5": {"Vzz_1e21_V_per_m2": 2.33, "asymmetry": 0.22}, "C6": {"Vzz_1e21_V_per_m2": 2.36, "asymmetry": 0.27}, "C7": {"Vzz_1e21_V_per_m2": -4.67, "asymmetry": 0.66}, "H1": {"Vzz_1e21_V_per_m2": 2.91, "asymmetry": 0.06, "isotope": "2H", "quadrupole_coupling_size_MHz": 0.201, "highest_NQR_line_MHz": 0.153}, "H2": {"Vzz_1e21_V_per_m2": 2.84, "asymmetry": 0.04, "isotope": "2H", "quadrupole_coupling_size_MHz": 0.196, "highest_NQR_line_MHz": 0.149}, "H3": {"Vzz_1e21_V_per_m2": 2.87, "asymmetry": 0.06, "isotope": "2H", "quadrupole_coupling_size_MHz": 0.198, "highest_NQR_line_MHz": 0.151}, "H4": {"Vzz_1e21_V_per_m2": 2.88, "asymmetry": 0.07, "isotope": "2H", "quadrupole_coupling_size_MHz": 0.199, "highest_NQR_line_MHz": 0.153}, "O": {"Vzz_1e21_V_per_m2": -17.9, "asymmetry": 0.21, "Vzz_axis": "at 90° to its shortest bond (to C)", "isotope": "17O", "quadrupole_coupling_size_MHz": 11.1, "highest_NQR_line_MHz": 3.3}, "F": {"Vzz_1e21_V_per_m2": 27.1, "asymmetry": 0.21}}}, "ground_state": {"method": "r²SCAN+rVV10", "program": "dft", "energy_above_hull_meV_per_atom": 250, "magnetic_order": "none"}, "notes_on_the_results": {"notes": ["By Löwdin's projections, O's p orbital along the axis of Vzz holds 1.86 electrons, and the two across it 1.44 each on average. These counts move charge from anions to cations, so they compare only between sites with like neighbours, and to about 0.03 electron. In our tests such counts followed large changes of a gradient, but not always those of about 10%.", "The remaining notes are on the crystal's structure and ground state.", "Its volume ends 9% smaller and its cell's c ends 6% shorter than in the measured structure from which it began. The calculation leaves out thermal and zero-point expansion."]}, "run_times": {"this_property": ["r²SCAN+rVV10 single point with electric field gradients (48 atoms, 100 k-points): 14 s on 16 vCPUs (AMD EPYC).", "r²SCAN+rVV10 single point (48 atoms, 100 k-points): 28 s on 16 vCPUs (AMD EPYC).", "Together these used 11 vCPU-minutes."]}}